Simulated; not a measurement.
{"formula": "Ti4Te5S", "space_group": "C2/m", "property": "Bader charges", "method": {"name": "r²SCAN, with Bader's analysis of the density", "program": "our DFT code", "known_error": "In our tests on over 100 crystals, our DFT code's and VASP's mean charges of an element differed by 0.01 e in the median, and by about 0.3 e at most, in perchlorates, where our DFT code's match a calculation with all the electrons."}, "notes": ["Sites are numbered by element in the order of the structure's list, and are given only where an element's atoms differ by 0.05 e or more.", "A Bader charge is not an oxidation state: in a salt it's usually smaller, and in an alloy it also counts how the atoms share the space.", "Our own script averages the atoms' charges, and gives any maximum of the density on a bond between two like atoms of a non-metal or metalloid to those atoms.", "Electrons between the atoms, as in an electride, count as an atom's unless the density has a maximum there.", "The values leave out spin–orbit coupling."], "structure": {"cell": {"a": 16.9, "b": 3.699, "c": 7.718, "beta": 102.48}, "sites": [["Ti", "4i", 0.142, 0, 0.5723], ["Ti", "4i", 0.4982, 0, 0.7089], ["Te", "2a", 0, 0, 0], ["Te", "4i", 0.3284, 0, 0.6709], ["Te", "4i", 0.3375, 0, 0.1611], ["S", "2c", 0, 0, 0.5]], "relaxed_in": "r²SCAN", "starting_structure": "a calculated one from the Alexandria database"}, "values": {"mean_charges_e": {"Ti": 1.44, "Te": -0.8, "S": -1.76}, "charges_of_unlike_sites_e": {"Te1": -0.83, "Te2": -0.84, "Te3": -0.75}, "mean_basin_volumes_Å3": {"Ti": 10.9, "Te": 34.0, "S": 21.6}}, "ground_state": {"method": "r²SCAN", "program": "our DFT code", "energy_above_hull_meV_per_atom": 78, "magnetic_order": "none"}, "run_times": {"this_property": ["Our DFT code, r²SCAN single point with Bader charges (10 atoms, 450 k-points): 19 s on 16 vCPUs (AMD EPYC)."]}}